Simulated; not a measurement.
{"formula": "LiCuSnS3", "space_group": "P2_1/m", "property": "band gap", "method": {"name": "HSE06, without phonons or spin–orbit coupling, but for the values that name the coupling", "program": "dft", "known_error": "In our tests on 80 compounds of Cu or Ag, HSE06 missed the measured gap by 0.35 eV on average, and was usually too narrow."}, "notes": ["The change that spin–orbit coupling makes to the gap is from HSE06 made self-consistent with it.", "Coordinates of k are in the reciprocal axes of the conventional cell."], "structure": {"cell": {"a": 6.673, "b": 3.746, "c": 9.623, "beta": 104.06}, "sites": [["Li", "2e", 0.1682, 0.25, 0.2115], ["Cu", "2e", 0.8927, 0.25, 0.4428], ["Sn", "2e", 0.3613, 0.25, 0.8309], ["S", "2e", 0.5487, 0.25, 0.3235], ["S", "2e", 0.7299, 0.25, 0.997], ["S", "2e", 0.9897, 0.25, 0.6851]], "relaxed_in": "r²SCAN", "starting_structure": "a calculated one from the Alexandria database"}, "values": {"band_gap_eV": 1.15, "gap_type": "direct", "valence_top_at": "zone-boundary point k = (0, 0, 0.5)", "conduction_bottom_at": "zone-boundary point k = (0, 0, 0.5)", "least_direct_gap_eV": 1.15, "band_gap_with_spin_orbit_eV": 1.14, "least_direct_gap_with_spin_orbit_eV": 1.14}, "ground_state": {"method": "r²SCAN", "program": "dft", "energy_above_hull_meV_per_atom": 57, "band_gap_eV": 0.46, "band_gap_with_spin_orbit_eV": 0.46, "magnetic_order": "none"}, "run_times": {"this_property": ["HSE06 single point with band energies, 2 runs (12 atoms): 12 s (18 k-points, bands at 1 k-point) and 29 s (72 k-points, bands at 3 k-points) on 16 vCPUs (Intel Xeon).", "HSE06+SOC single point with band energies (12 atoms, 18 k-points, bands at 1 k-point): 2.2 min on 16 vCPUs (Intel Xeon).", "Together these used 47 vCPU-minutes."]}}